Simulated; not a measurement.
{"formula": "CaAg2InF8", "space_group": "P2/m", "property": "magnetocrystalline anisotropy and orbital moments", "method": {"name": "r²SCAN with spin–orbit coupling, by second variation with a local stand-in for r²SCAN's exchange–correlation kernel in the spins' response", "program": "dft", "known_error": "On 20 ferromagnetic metals in our tests, given their measured structures and orders, it had the measured easy direction for 15 and the anisotropy constant within a factor of two for 10, but another order can reverse its sign."}, "notes": ["These values belong to the calculated collinear order, which may well not be the real one, and another order would have others.", "The finest k-mesh has 2,016 points, with 96 empty bands and a smearing of 0.1 eV.", "An element's sites are numbered as they come in the structure.", "The remaining notes are on the crystal's structure and ground state.", "Without a U, r²SCAN can turn an insulating oxide or halide with moments into a metal.", "r²SCAN can give a metal moments that are too large, or that the real one lacks, and can choose the wrong order."], "caution": "The crystal's structure or ground state is in some doubt; see the notes after the results.", "values": {"anisotropy_constant_MJ_per_m3": null}, "structure": {"cell": {"a": 5.508, "b": 3.916, "c": 7.415, "beta": 92.96}, "sites": [["Ag", "2m", 0.4986, 0, 0.7496], ["Ca", "1b", 0, 0.5, 0], ["In", "1f", 0, 0.5, 0.5], ["F", "2m", 0.2227, 0, 0.5126], ["F", "2m", 0.2465, 0, 0.0111], ["F", "2n", 0.2255, 0.5, 0.7415], ["F", "2n", 0.2329, 0.5, 0.28]], "relaxed_in": "r²SCAN", "starting_structure": "a calculated one from the Alexandria database"}, "ground_state": {"method": "r²SCAN", "program": "dft", "energy_above_hull_meV_per_atom": 42, "magnetic_order": "ferromagnetic", "kind_of_order_is_decided_in_this_method": false}, "notes_on_the_results": {"notes": ["None of the figures below is given as a value, since it is an oxide or a halide that comes out as a metal, which is often false and then spoils the anisotropy.", "Spin–orbit coupling is added to the collinear state by second variation. In r²SCAN the spin moments within atomic spheres are Ag 0.33, F1 0.05, F2 0.08 μB. The net spin moment gives μ₀M = 0.07 T.", "The easiest direction comes out as [0.98 0.02 1]. Spins along [1 −0.01 −0.52] cost 0.87 meV per magnetic atom more, and along [0 1 0], the hardest, 1.43. The barrier between the first two is K = 1.74 MJ/m³, to within about 0.02 from the k-points and their smearing.", "Orbital moments within atomic spheres, in second variation, with the spins along [0.98 0.02 1] and then along [1 −0.01 −0.52], and positive where parallel to the atom's spin: Ag 0.017 and 0.123; F2 0.000 and −0.004 μB.", "The remaining notes are on the crystal's structure and ground state.", "The crystal's relaxation began in space group P-1 with 12 atoms in the primitive cell, and ended within 0.03 Å of the higher symmetry of space group P2/m.", "The magnetic order is undecided, since the lowest states are too close to rank with confidence.", "The ground state's Fermi level lies about 0.2 eV below a gap of about 2.3 eV, with 1 hole between them for every 12 atoms."]}, "run_times": {"this_property": ["r²SCAN single point with force-theorem magnetic anisotropy, 2 runs (12 atoms, 252 k-points, spin-polarised): 78 s and 3.9 min (2,016-point k-mesh for the non-self-consistent bands) on 16 vCPUs (AMD EPYC).", "pymatgen, Ewald sums of magnetic dipoles: 2 s on 4 vCPUs (Intel Xeon).", "Together these used 83 vCPU-minutes."]}}